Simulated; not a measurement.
{"formula": "In5SnSb3Te", "space_group": "P1", "property": "refractive index and optical absorption", "method": {"name": "r²SCAN+rVV10 by independent particles, moved to HSE06's gap, without excitons, local fields, phonons or spin–orbit coupling", "program": "dft"}, "notes": ["The remaining notes are on the crystal's structure and ground state.", "Without spin–orbit coupling, a narrow gap in r²SCAN+rVV10 of a compound of Sb, Te, Hg or Tl can be too wide as well as too narrow."], "caution": "Some of these results are doubtful; see the notes after them.", "structure": {"cell": {"a": 6.549, "b": 8.034, "c": 8.017, "alpha": 80.25, "beta": 65.87, "gamma": 65.92}, "sites": [["In", "1a", 0, 0, 0], ["In", "1a", 0.1793, 0.4049, 0.201], ["In", "1a", 0.3926, 0.8074, 0.385], ["In", "1a", 0.602, 0.1951, 0.5753], ["In", "1a", 0.7985, 0.6151, 0.7836], ["Sn", "1a", 0.0499, 0.1037, 0.2897], ["Sb", "1a", 0.2497, 0.5044, 0.49], ["Sb", "1a", 0.4368, 0.9036, 0.6896], ["Sb", "1a", 0.8452, 0.704, 0.0877], ["Te", "1a", 0.642, 0.3071, 0.8876]], "relaxed_in": "r²SCAN+rVV10", "starting_structure": "a calculated one from the Materials Project"}, "values": {"refractive_index_at_589_nm": null, "onset_of_direct_absorption_at_1_per_μm_eV": null}, "ground_state": {"method": "r²SCAN+rVV10", "program": "dft", "energy_above_hull_meV_per_atom": 10, "magnetic_order": "none"}, "notes_on_the_results": {"notes": ["The unshifted direct gap is under 0.15 eV. The dipoles grow as one over that gap, and a shift doesn't shrink them, so the absorption near the edge can be far too high. So none of the figures in these notes is given as a value.", "Optical spectrum by independent particles, in the DFT code with r²SCAN+rVV10, without excitons, local fields, phonons or spin–orbit coupling. Every transition is moved up by 0.23 eV, which makes the least direct gap 0.31 eV, as in HSE06. That is also its band gap.", "The transition across r²SCAN+rVV10's least direct gap, at Γ, is allowed: its Kane energy 2|p|²/m is 4.94 eV, as a mean over polarisations. Another strong one lies only 0.04 eV higher, and isn't counted.", "Averaged over polarisations, absorption reaches 1 per μm (10⁴ cm⁻¹) at 0.45 eV, which is 0.13 eV above the band gap of 0.31 eV, and 10 per μm at 1.61 eV. At 589 nm (2.10 eV) it is 41 per μm.", "The polarisations' onsets lie close together: their spread, from where one reaches 1 per μm to where all do, is 0.08 eV.", "Up to 7 eV, the mean ε₂ has peaks of 16 at 2.0 eV and 19 at 3.8 eV.", "With the ions held, the mean permittivity is 14.88 in the static limit, for a long-wave index of 3.86 and a birefringence of 0.081. At 589 nm the mean refractive index is 3.89 (3.85 at 36° from c, 3.89 at 41° from a and 3.94 at 51° from a), with a birefringence of 0.090. That photon's energy lies above the direct gap, so the index there is the real part of a complex one, and can change fast with the wavelength. The mean index doesn't rise from 656 nm to 486, where it is 4.74 and 3.42, so it has no Abbe number.", "Sunlight (AM1.5G) offers 68.8 mA/cm² above the band gap of 0.31 eV, of which a film 500 nm thick on a mirror, with no reflection at its front, absorbs 64.5. With only the radiative loss of a perfect absorber with that gap, the film's efficiency would be 5.3%.", "The shift exceeds the gap that it corrects, so the strength of the absorption near the edge is uncertain."], "on_the_method": {"known_error": "Our tests don't cover a spectrum that fails its checks."}}, "run_times": {"this_property": ["HSE06 single point (10 atoms, 48 k-points): 33 s on 32 vCPUs (Intel Xeon).", "HSE06 single point with band energies, 3 runs (10 atoms, 48 k-points, bands at 7 k-points): 42 to 75 s each on 32 vCPUs (Intel Xeon), summing to 2.8 min.", "r²SCAN+rVV10 single point with independent-particle optics (10 atoms, 210 k-points, 61 empty bands): 31 min on 16 vCPUs (AMD EPYC).", "r²SCAN+rVV10 single point with independent-particle optics (10 atoms, 210 k-points, 1 k-point for the optics, 14 empty bands): 4.0 min on 4 vCPUs (Intel Xeon Platinum 8259CL).", "Together these used 10 vCPU-hours."]}}